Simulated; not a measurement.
{"formula": "C4H16Br3CeO4", "space_group": "P-1", "property": "orbital make-up of the electronic states", "method": {"name": "r²SCAN+rVV10, with Löwdin's projections of the states", "program": "our DFT code", "known_error": "In our tests on 61 crystals, our DFT code and VASP agreed within 0.05 eV on a centre and 1 point on a share nine times in ten, but another choice of orbitals often changes a share by 10 to 60% of itself, and typically moves a centre by 0.1 eV, or by 0.3 for an early metal's d and 0.7 for a metal's p."}, "notes": ["Our DFT code projects the states on free atoms' orbitals, made orthogonal by Löwdin's method, and our own script averages over energy, so counts and shares are approximate.", "A shell's centre is the mean energy of the middle 80% of its filled states, over all its element's atoms, and its marks are the means around their 10% and 90% points. Its count includes its share of the bonds, so a formally empty shell has one too.", "What a shell has below the lowest energy that is counted, as in the 2s bands of N, O and F, is left out, so its count can be short.", "Energies are from the valence-band top, and states are counted down to −12 eV. A shell may have gaps between its marks, so its centre is a mean and needn't be a level. Weight in a distant band can pull a mark far out, and the centre too.", "The shares of the highest filled and the lowest empty state are means over any states that are degenerate with them. Those within 0.3 eV can differ, since a flatter band nearby can outweigh that state.", "Most metals' empty p shells aren't projected on, so their neighbours' counts and shares take in part of that weight.", "The d shell of Ce is wide enough to take in part of the neighbours' states, so its weight in the filled states can be too high.", "These states are calculated without spin–orbit coupling, which would split Br 4p and Ce 4f.", "The remaining notes are on the crystal's structure and ground state.", "r²SCAN leaves the 4f electron of trivalent Ce at the Fermi level, which can make an insulator a metal. A partly filled 4f shell has several states in r²SCAN, and a calculation can end in one that is up to 0.1 eV per atom above the lowest.", "r²SCAN+rVV10 can choose the wrong magnetic order, or give one to a crystal that really has none."], "caution": "The crystal's structure or ground state is in some doubt; see the notes after the results.", "structure": {"cell": {"a": 8.306, "b": 8.719, "c": 10.424, "alpha": 112.4, "beta": 91.58, "gamma": 106.38}, "sites": [["Ce", "2i", 0.1647, 0.2759, 0.1803], ["H", "2i", 0.0083, 0.4118, 0.8763], ["H", "2i", 0.0191, -0.0249, 0.3576], ["H", "2i", 0.0141, 0.8303, 0.5221], ["H", "2i", 0.0817, 0.5391, 0.6646], ["H", "2i", 0.1292, 0.3468, 0.7394], ["H", "2i", 0.1587, 0.9811, 0.8072], ["H", "2i", 0.2164, 0.5509, 0.8863], ["H", "2i", 0.1912, 0.023, 0.6139], ["H", "2i", 0.2416, 0.733, 0.3689], ["H", "2i", 0.3466, 0.8388, 0.2633], ["H", "2i", 0.4017, 0.8811, 0.7153], ["H", "2i", 0.3545, 0.7687, 0.8279], ["H", "2i", 0.4068, 0.5878, 0.1386], ["H", "2i", 0.4695, 0.0369, 0.1188], ["H", "2i", 0.4942, 0.3469, 0.358], ["H", "2i", 0.4661, 0.7891, 0.3798], ["C", "2i", 0.0656, 0.9449, 0.6202], ["C", "2i", 0.1, 0.458, 0.816], ["C", "2i", 0.3468, 0.7462, 0.31], ["C", "2i", 0.456, 0.8457, 0.7923], ["O", "2i", 0.024, 0.5388, 0.7453], ["O", "2i", 0.0783, 0.8834, 0.7282], ["O", "2i", 0.3227, 0.5761, 0.2008], ["O", "2i", 0.4315, 0.2511, 0.2699], ["Br", "2i", 0.1268, 0.8829, 0.0548], ["Br", "2i", 0.2488, 0.4695, 0.4955], ["Br", "2i", 0.3588, 0.2502, 0.9382]], "relaxed_in": "r²SCAN+rVV10", "starting_structure": "a measured one from the Crystallography Open Database"}, "values": {"filled_shells": {"Ce 5d": {"electrons_per_atom": 1.2, "centre_eV": -4.35, "lower_mark_eV": -7.7, "upper_mark_eV": -2.8}, "Ce 4f": {"electrons_per_atom": 1.2, "centre_eV": -0.23, "lower_mark_eV": -3.1, "upper_mark_eV": 0.0}, "H 1s": {"electrons_per_atom": 0.5, "centre_eV": -6.37, "lower_mark_eV": -9.3, "upper_mark_eV": -3.4}, "C 2p": {"electrons_per_atom": 3.0, "centre_eV": -6.82, "lower_mark_eV": -9.0, "upper_mark_eV": -4.3}, "O 2p": {"electrons_per_atom": 4.4, "centre_eV": -6.05, "lower_mark_eV": -9.3, "upper_mark_eV": -3.1}, "Br 4p": {"electrons_per_atom": 5.5, "centre_eV": -2.8, "lower_mark_eV": -3.6, "upper_mark_eV": -2.2}}, "shares_within_0.3_eV_of_the_valence_band_top_percent": {"Ce 4f": 98, "Br 4p": 1}, "shares_within_0.3_eV_of_the_conduction_band_bottom_percent": {"Ce 4f": 97, "Br 4p": 1, "Ce 5d": 1}, "shares_of_the_highest_filled_state_percent": {"Ce 4f": 98, "Br 4p": 1}, "shares_of_the_lowest_empty_state_percent": {"Ce 4f": 98, "Ce 5d": 1, "Br 4p": 1}, "other_spins_edge_below_the_valence_band_top_eV": 2.03, "other_spins_edge_above_the_conduction_band_bottom_eV": 0.88, "top_and_bottom_have_opposite_spins": false}, "ground_state": {"method": "r²SCAN+rVV10", "program": "our DFT code", "energy_above_hull_meV_per_atom": 118, "magnetic_order": "ferromagnetic", "kind_of_order_is_decided_in_this_method": false}, "notes_on_the_results": {"notes": ["The remaining notes are on the crystal's structure and ground state.", "The magnetic order is undecided, since the lowest states are too close to rank with confidence.", "Beside the open 4f shell of trivalent Ce, the gap in r²SCAN+rVV10 usually opens at the 4f levels, and one of this size was typically a third of HSE06's in our tests."]}, "run_times": {"this_property": ["Our DFT code, r²SCAN+rVV10 single point with density of states (56 atoms, 48 k-points, 336-point k-mesh for the density of states, spin-polarised): 19 min on 16 vCPUs (Intel Xeon)."]}}